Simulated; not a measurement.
{"formula": "Bi2OS2", "space_group": "P4/nmm", "property": "vacancy", "of": {"defect": "O vacancy", "charge": 0}, "method": {"name": "r²SCAN+rVV10 supercell, relaxed in a fixed cell", "program": "dft", "known_error": "In 25 pure metals the vacancy's energy was 0.3 eV from the measured one on average and up to 1.1 eV off, and O's in twelve oxides 0.8 eV and up to 1.9; no alloy or metallic compound was checked, and of magnetic compounds only two oxides, whose O vacancies were 0.3 and 0.9 eV too high."}, "notes": ["It is in a supercell of 80 atoms that repeats every 11.2 Å.", "In the compound the chemical potential of O is at most its element's, and wherever it is lower, the vacancy costs less by as much.", "This functional tends to spread electrons that may really be localised, with a distortion and a deep level, and no starting structure was made to localise one.", "Only the neutral defect was calculated, though in a crystal with a gap a charged one may cost less.", "The values leave out spin–orbit coupling.", "The remaining notes are on the crystal's structure and ground state.", "The ground state's two gaps alone don't show whether spin–orbit coupling has inverted the bands.", "Without spin–orbit coupling, the gap in r²SCAN+rVV10 of a compound of Pb, Bi or Po can be far wider than the real one, as it is in PbTe and Bi₂Te₃.", "With spin–orbit coupling a gap in r²SCAN+rVV10 is usually too narrow, unless the bands are inverted, so it needn't be nearer the real one than the gap without."], "caution": "Some of these results are doubtful; see the notes after them.", "structure": {"origin_choice": 2, "cell": {"a": 3.948, "c": 13.913}, "sites": [["Bi", "2c", 0.25, 0.25, 0.0898], ["Bi", "2c", 0.25, 0.25, 0.6331], ["O", "2a", 0.75, 0.25, 0], ["S", "2c", 0.25, 0.25, 0.3924], ["S", "2c", 0.25, 0.25, 0.8129]], "relaxed_in": "r²SCAN+rVV10", "starting_structure": "a calculated one from the Materials Project"}, "values": {"formation_energy_with_its_atom_put_in_its_element_eV": 3.63, "the_same_with_no_atom_moved_eV": 4.03, "element_as": "O₂ molecules", "change_of_net_moment_muB": 0.0}, "ground_state": {"method": "r²SCAN+rVV10", "program": "dft", "energy_above_hull_meV_per_atom": 0, "magnetic_order": "none"}, "notes_on_the_results": {"notes": ["Relaxing moves the nearest atoms: 4 Bi by 0.32 Å outwards on average; 4 O by 0.02 Å inwards on average.", "The crystal's gap in r²SCAN+rVV10 is 1.08 eV, and the vacancy leaves 2.0 electrons in the conduction band or near it. Electrons or holes crowd the band of so small a cell, and an estimate of that, 0.31 eV, has been taken off the energy. Even so, the vacancy's energy can lie 0.5 eV from a lone one's.", "A learned potential (PET-OMat) gave DFT its first guess, and found no other low minimum by pushing the atoms around this vacancy. Also relaxed: the same site from the undistorted crystal, 0.32 eV higher (its largest move is O's 0.06 Å and its highest filled level lies about 0.7 eV above the valence band)."]}, "run_times": {"this_property": ["The learned potential PET-OMat, relaxations of a supercell with a vacancy (79 atoms, 1 defect position): 39 s on 16 vCPUs (AMD EPYC).", "r²SCAN+rVV10 relaxation in a fixed cell, 3 runs (4 k-points): from 2.2 min (79 atoms, 6 steps) to 2.8 min (80 atoms, 6 steps) on 16 vCPUs (AMD EPYC), summing to 7.2 min.", "r²SCAN+rVV10 single point, 7 runs: from 44 s (79 atoms, 4 k-points) to 2.7 min (79 atoms, 4 k-points, spin-polarised) on 16 vCPUs (AMD EPYC), summing to 8.6 min.", "r²SCAN+rVV10 single point (10 atoms, 64 k-points): 11 s on 4 vCPUs (AMD EPYC).", "Together these used 4.4 vCPU-hours.", "Its runs, timed or not, include those on the perfect crystal, but not any shared ones behind its element's energy."]}}